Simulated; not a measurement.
{"formula": "BaNiNpSe3", "space_group": "Cmcm", "property": "electric field gradients and quadrupole couplings", "method": {"name": "r²SCAN+rVV10", "program": "our DFT code", "known_error": "In our tests on 74 crystals, none a known magnet or with a U, 83 quadrupole couplings lay typically 10% from the measured ones, but small ones can be far off, and in four salts with nearly degenerate d orbitals Fe's Mössbauer splittings were mostly 1.6 to 3 times too large."}, "notes": ["The gradients are for atoms at rest. Vzz is the tensor's principal value of largest size. A coupling is the size of eQVzz/h, for the isotope's tabulated quadrupole moment Q (Stone, IAEA, INDC(NDS)-0833, 2021). A site's number counts its element's sites in the structure's order.", "Spin–orbit coupling is left out, which can move the gradients at and beside Np. In our tests it moved some heavy elements' by next to nothing, and Bi's in Bi₂Se₃ by over half.", "The gradient at Ni is less sure than the known error says. In our repeats of gradients over 0.3 × 10²¹ V/m² that passed our other checks, our DFT code's and VASP's sizes differed by over a quarter at 17 of 48 sites of Ni and 12 of 44 of Ir, against 4% of all others.", "The gradients are those of the magnetic state, whose order, uneven filling of the orbitals or slight distortion can give a site a gradient or an asymmetry that the structure's symmetry forbids. Where it makes a site's atoms differ, the largest is given. An NQR line leaves out the hyperfine field of that order, which would split it.", "The remaining notes are on the crystal's structure and ground state.", "A partly filled 5f shell has several states in r²SCAN, and a calculation can end in one that is up to 0.1 eV per atom above the lowest, with another gap and another ranking of the magnetic orders. In our tests, r²SCAN's volumes for metals with moments on uranium, plutonium or americium ran from 6% too small to 15% too large.", "The ground state's moments on neptunium are the spins alone, without the orbital moments that spin–orbit coupling brings. The real moments on neptunium, and their order, may be quite different, and in many such metals they vanish.", "DFT can miss strong correlation in the 5f bands of neptunium, so the real states at the Fermi level may be quite different.", "Without a U, r²SCAN+rVV10 can turn an insulating sulfide or selenide with moments into a metal, as r²SCAN did GaV₄S₈ in our tests, though most such metals had no gap in HSE06 either.", "r²SCAN+rVV10 can give a metal moments that are too large, or that the real one lacks, and can choose the wrong order."], "caution": "Some of these results are doubtful; see the notes after them.", "values": {"sites": {"Ba": {"Vzz_1e21_V_per_m2": -2.22, "asymmetry": 0.91, "Vzz_axis": "along b", "isotope": "137Ba", "quadrupole_coupling_size_MHz": 12.7, "highest_NQR_line_MHz": 7.16}, "Ni": {"Vzz_1e21_V_per_m2": -3.33, "asymmetry": 0.84, "isotope": "61Ni", "quadrupole_coupling_size_MHz": 13.0, "highest_NQR_line_MHz": 7.24}, "Np": {"Vzz_1e21_V_per_m2": null}, "Se1": {"Vzz_1e21_V_per_m2": -12.0, "asymmetry": 0.87}, "Se2": {"Vzz_1e21_V_per_m2": 9.18, "asymmetry": 0.11}}}, "structure": {"cell": {"a": 4.125, "b": 13.838, "c": 10.701}, "sites": [["Ba", "4c", 0, 0.2589, 0.25], ["Ni", "4c", 0, 0.5339, 0.25], ["Np", "4a", 0, 0, 0], ["Se", "4c", 0, 0.9384, 0.25], ["Se", "8f", 0, 0.3627, 0.5678]], "relaxed_in": "r²SCAN+rVV10", "starting_structure": "a calculated one from the Alexandria database"}, "ground_state": {"method": "r²SCAN+rVV10", "program": "our DFT code", "energy_above_hull_meV_per_atom": 9, "magnetic_order": "ferrimagnetic", "kind_of_order_is_decided_in_this_method": false}, "notes_on_the_results": {"notes": ["In 10²¹ V/m², Vzz comes out as +9.74 (asymmetry 0.57) at Np. That isn't given as a value, since the f shell may be partly filled, and this calculation can't be relied on for which of its orbitals are filled.", "At Ni, Se1 and Se2, a coarser mesh of k-points may change the gradient by up to a quarter, or by 0.04 × 10²¹ V/m² where it is small.", "Where the asymmetry is near 1, Vzz's sign and axis say little.", "The remaining notes are on the crystal's structure and ground state.", "The magnetic order is undecided, since the lowest states are too close to rank with confidence."]}, "run_times": {"this_property": ["Our DFT code, r²SCAN+rVV10 single point with electric field gradients (12 atoms, 648 k-points, spin-polarised): 8.9 min on 32 vCPUs (Intel Xeon).", "Our DFT code, r²SCAN+rVV10 single point with electric field gradients (12 atoms, 288 k-points, spin-polarised): 8.0 min on 16 vCPUs (Intel Xeon).", "Together these used 6.9 vCPU-hours."]}}